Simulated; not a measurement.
{"material": "amorphous Sb₅₆Te₂₈Se₁₆", "family": "selector and phase-change alloys", "design": {"base": "Sb", "second": "Te", "second_percent": 28, "third": "Se", "third_percent": 16, "fourth": null, "fourth_percent": 0}, "nominal_atomic_percent": {"Sb": 56.0, "Se": 16.0, "Te": 28.0}, "method": "One cell of this glass, which learned potentials quenched from the melt and DFT then relaxed. One cell's values scatter about the glass's. The melts were cooled under a load, which was chosen to bring six trial glasses near their measured densities. So fast a quench leaves more disorder than a real glass has, and the composition may really crystallise or unmix. VASP then calculated the cells in r²SCAN+rVV10 at one k-point, without spin. A cell counts as relaxed if no force is over 0.15 eV/Å. A learned potential proposes how the ions follow a strain or a field, and directions in which it slides are pinned. That can leave one cell's modulus a fifth too high. The moduli are Voigt's averages, an upper bound. Neighbours are counted within 0.4 Å of the sum of their covalent radii but not across four-membered rings, and their means are over the atoms. The mean bond length averages each kind of bond's median. The formation energy is from the elements' crystals and molecules, whose runs had their own cutoff and k-meshes, with no correction. The electrons' responses are plain r²SCAN's. The spectrum is of independent electrons on a finer mesh, with the empty bands raised by HSE06's shift. Tauc's line is fitted where α is 100,000 to 400,000 per cm. The index is at 1550 nm, from that spectrum alone. The index leaves out the defects' absorption, below the Tauc gap or under 0.25 eV in r²SCAN. A nearly gapless cell's index can be a fifth from the others'.", "check_against_measurements": {"summary": "Against measurements on chalcogenide films and glasses, this method's mean error, and its root-mean-square error in a change, were: density 3% low and 4% (32 cases, and 1 with no value); Young's modulus 14% low and 20% (32 cases); index 7% high and 11% (18 cases); dielectric constant κ 4% high and 24% (8 cases, and 2 with no value); Tauc gap 22% low and 29% (27 cases). Over amorphous materials of all sorts, they were 1% high and 2% for 50 bond lengths, and 1% high and 13% for 53 coordination numbers. Between like materials the Tauc gap did no better than predicting no change. There were too few cases to judge dielectric constant κ. No formation energy or thermal conductivity was compared.", "properties": {"density": {"bar": "met", "least_change_taken_as_resolved": "10%"}, "Young's modulus": {"bar": "missed, with an error in a change of 20%, against a bar of 13% and 44% for predicting no change", "least_change_taken_as_resolved": "22%"}, "refractive index": {"bar": "missed, with an error in a change of 11%, against a bar of 3.5% and 22% for predicting no change", "least_change_taken_as_resolved": "13%"}, "mean bond length": {"bar": "missed, with an error in a change of 2.7% among films, against a bar of 2% and 22% for predicting no change", "least_change_taken_as_resolved": "4%"}, "mean coordination number": {"bar": "missed, with an error in a change of 13% (15% among films), against a bar of 10% and 69% for predicting no change", "least_change_taken_as_resolved": "17%"}}, "failed": {"Tauc gap, between like materials": "an error in a change of 29%, against a bar of 9% and 24% for predicting no change"}}, "atoms_in_the_cell": {"Sb": 56, "Se": 16, "Te": 28}, "density_g_per_cm3": 5.919, "youngs_modulus_gpa": 25.33, "mean_coordination": 2.7, "mean_bond_length_angstrom": 2.837, "formation_energy_ev_per_atom": 0.003, "bulk_modulus_gpa": 21.445, "shear_modulus_gpa": 9.719, "failures": [], "structure_from_the_learned_potential": {"cubic_cell_side_angstrom": 14.671, "positions_angstrom": {"Sb": [[1.969, 12.541, 9.425], [9.831, 4.791, 2.819], [1.05, 10.351, 1.394], [7.646, 5.586, 1.073], [11.506, 0.757, 2.274], [10.677, 9.157, 1.682], [14.44, 5.373, 7.651], [6.046, 7.461, 2.83], [12.741, 11.279, 13.096], [14.094, 6.363, 1.542], [13.779, 0.002, 10.031], [8.261, 11.735, 13.704], [10.754, 11.844, 0.51], [3.115, 10.665, 7.558], [0.564, 10.429, 5.67], [1.927, 13.204, 13.235], [12.487, 13.876, 5.934], [10.81, 7.289, 10.299], [10.477, 2.648, 6.281], [7.041, 13.971, 0.556], [6.869, 7.274, 10.479], [5.61, 0.496, 12.846], [9.157, 0.587, 3.92], [10.606, 11.589, 5.959], [8.798, 7.925, 14.433], [3.619, 3.453, 7.037], [4.73, 12.95, 1.966], [6.119, 13.114, 8.588], [2.332, 1.253, 4.765], [4.175, 9.375, 4.322], [14.145, 4.194, 11.955], [7.494, 1.901, 1.936], [4.371, 7.562, 6.605], [6.366, 12.687, 4.871], [12.631, 2.696, 9.822], [1.315, 6.237, 13.908], [11.612, 7.697, 6.182], [7.286, 9.999, 1.142], [13.151, 13.319, 3.202], [0.929, 0.216, 2.451], [9.566, 10.996, 9.599], [14.399, 12.722, 0.269], [4.228, 9.448, 12.03], [4.236, 3.955, 1.499], [4.215, 4.014, 11.566], [3.698, 6.801, 1.125], [3.245, 0.226, 0.452], [0.672, 8.402, 10.76], [0.081, 2.875, 1.583], [13.299, 8.902, 0.473], [7.975, 5.797, 6.568], [12.712, 3.035, 3.634], [8.199, 2.167, 9.932], [0.767, 0.952, 12.187], [10.4, 0.698, 13.492], [6.093, 9.733, 7.731]], "Se": [[5.569, 5.833, 4.884], [2.069, 5.506, 6.459], [11.768, 11.152, 8.301], [3.126, 8.523, 9.637], [6.834, 9.704, 11.429], [8.037, 13.529, 6.69], [10.472, 9.585, 11.584], [1.457, 8.862, 13.405], [0.242, 11.148, 10.683], [1.514, 11.773, 3.596], [9.302, 2.795, 0.232], [6.903, 10.058, 5.288], [6.363, 2.978, 12.798], [8.889, 6.046, 11.547], [4.142, 13.081, 6.778], [14.635, 12.668, 6.884]], "Te": [[1.477, 5.425, 10.416], [12.779, 6.745, 12.309], [10.644, 2.976, 11.79], [4.31, 12.291, 11.084], [8.78, 8.602, 8.197], [3.338, 1.137, 10.591], [5.157, 0.727, 3.763], [2.047, 7.643, 3.272], [1.609, 2.097, 8.555], [10.597, 5.05, 7.848], [11.598, 5.289, 0.614], [4.569, 10.254, 0.4], [5.188, 6.546, 12.812], [5.809, 1.273, 8.457], [10.22, 0.777, 8.398], [12.445, 9.961, 4.462], [9.314, 7.217, 4.338], [14.249, 2.077, 5.839], [13.494, 6.08, 4.925], [8.009, 14.353, 11.299], [7.778, 3.155, 5.602], [2.175, 3.843, 3.477], [2.526, 3.301, 13.997], [13.158, 1.091, 14.278], [14.064, 8.16, 8.069], [11.631, 13.422, 11.408], [5.413, 4.791, 8.807], [8.708, 12.607, 3.09]]}}, "structure_relaxed_by_dft": {"cubic_cell_side_angstrom": 14.842, "positions_angstrom": {"Sb": [[2.092, 12.626, 9.412], [9.833, 4.966, 2.757], [0.845, 10.627, 1.344], [7.608, 5.828, 1.102], [11.558, 1.039, 2.73], [10.747, 9.375, 1.714], [0.122, 5.667, 7.958], [6.33, 7.664, 3.082], [12.837, 11.725, 13.103], [14.171, 6.605, 1.423], [13.913, 0.007, 10.083], [8.399, 11.933, 13.828], [10.839, 12.029, 0.488], [3.255, 10.682, 7.438], [0.274, 10.516, 5.76], [1.921, 13.424, 13.388], [12.438, 13.903, 6.0], [11.027, 7.114, 10.454], [10.449, 2.602, 6.318], [7.035, 14.077, 0.494], [7.054, 7.249, 10.603], [5.704, 0.4, 13.025], [9.079, 0.409, 3.934], [10.663, 11.591, 6.121], [8.962, 8.038, 14.57], [4.508, 2.848, 7.11], [4.684, 13.159, 1.951], [6.243, 12.97, 8.675], [2.32, 1.272, 4.723], [3.961, 9.348, 4.501], [14.481, 4.263, 11.81], [7.511, 1.774, 1.876], [4.213, 7.309, 6.704], [6.434, 12.474, 4.957], [12.838, 2.801, 9.764], [1.517, 6.628, 14.106], [11.714, 7.494, 6.183], [7.304, 10.156, 0.962], [13.277, 13.682, 3.243], [0.818, 0.44, 2.372], [9.694, 10.86, 9.894], [14.506, 13.098, 0.215], [4.326, 9.459, 12.137], [4.261, 3.95, 1.382], [4.3, 3.88, 11.842], [3.817, 6.926, 1.187], [3.308, 0.314, 0.378], [0.621, 8.696, 10.825], [14.821, 3.161, 1.701], [13.32, 9.16, 0.442], [7.856, 5.753, 6.66], [12.951, 3.511, 4.011], [8.615, 2.314, 10.358], [0.842, 0.962, 12.152], [10.944, 0.637, 14.827], [5.976, 9.905, 8.243]], "Se": [[5.584, 5.831, 4.869], [2.232, 5.639, 6.417], [11.805, 11.402, 8.492], [2.941, 8.682, 9.503], [7.002, 9.628, 11.701], [8.102, 13.366, 6.747], [10.983, 9.459, 11.682], [1.596, 9.162, 13.351], [0.203, 11.424, 10.707], [1.189, 11.847, 3.651], [9.297, 2.636, 0.112], [6.735, 9.855, 5.705], [6.399, 2.901, 13.119], [9.008, 5.971, 11.722], [4.311, 13.195, 6.892], [14.603, 12.776, 6.954]], "Te": [[1.665, 5.76, 10.435], [13.091, 6.642, 12.454], [11.007, 3.039, 11.853], [4.324, 12.25, 11.151], [8.96, 8.57, 8.405], [3.199, 0.903, 10.506], [5.19, 0.498, 3.772], [1.91, 7.761, 3.154], [1.977, 2.362, 8.481], [10.612, 5.004, 7.831], [11.496, 5.662, 0.526], [4.594, 10.284, 0.162], [5.219, 6.417, 12.899], [6.018, 1.198, 8.767], [10.256, 0.834, 8.509], [12.561, 9.982, 4.559], [9.313, 7.307, 4.328], [14.573, 2.206, 5.943], [13.87, 6.221, 4.886], [8.14, 14.558, 11.466], [7.79, 3.193, 5.503], [2.489, 3.888, 3.569], [2.396, 3.461, 14.062], [13.353, 2.004, 14.309], [13.885, 8.284, 8.233], [11.833, 14.06, 11.799], [5.636, 4.94, 8.697], [8.818, 12.543, 3.135]]}}, "run_times": ["melt and quench on a learned NEP in LAMMPS, and an anneal on PET-MAD-S 1.6, 6 runs (100 atoms): 914 to 1,290 s each on 4 vCPUs (AMD EPYC).", "r²SCAN+rVV10 relaxation in VASP, 4 runs (100 atoms): 641 to 1,529 s each on 16 vCPUs (AMD EPYC, Intel Xeon).", "a step, with no result, 2 runs: 86 to 132 s each on 16 vCPUs (AMD EPYC, Intel Xeon).", "r²SCAN+rVV10 elastic constants in VASP, 4 runs (100 atoms): 896 to 1,518 s each on 16 vCPUs (AMD EPYC, Intel Xeon).", "HSE06 levels in VASP, 2 runs (100 atoms): 193 to 224 s each on 16 vCPUs (Intel Xeon).", "r²SCAN optical spectrum in VASP, 2 runs (100 atoms): 724 to 794 s each on 16 vCPUs (AMD EPYC)."]}